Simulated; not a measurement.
{"formula": "TlWOCl4", "space_group": "C2/m", "property": "band gap", "method": {"name": "HSE06, without phonons or spin–orbit coupling", "program": "dft", "known_error": "In our one test on a magnet of a 4d or 5d metal HSE06's gap was about 2 eV wider than the measured one, and in 44 magnetic insulators of 3d metals it missed by 0.7 eV on average."}, "notes": ["Those differ slightly, which adds to the error of any difference between the runs, and can by itself fail a check.", "Whether the gap is direct is judged in the zone of the magnetic cell, which is twice as large as the crystal's primitive cell and folds its bands.", "Spin–orbit coupling, which is left out, may narrow or close this gap.", "In our tests on 202 insulators with thallium, it took 0.15 eV off the gap in the median, and up to 1.0.", "An atomic sphere holds only a third to three quarters of a 4d or 5d ion's spin.", "The remaining notes are on the crystal's structure and ground state.", "The magnetic orders were compared without spin–orbit coupling, which is strong on W, and can change which is lowest.", "r²SCAN+U+rVV10 can choose the wrong magnetic order, or give one to a crystal that really has none.", "A U can give moments to a compound with one d electron that really has none, as it does the metal SrVO₃, and VO₂, whose ions really pair."], "caution": "The crystal's structure or ground state is in some doubt; see the notes after the results.", "structure": {"cell": {"a": 12.139, "b": 3.777, "c": 7.54, "beta": 109.38}, "sites": [["Tl", "2a", 0, 0, 0], ["W", "2d", 0, 0.5, 0.5], ["O", "2c", 0, 0, 0.5], ["Cl", "4i", 0.3501, 0, 0.2004], ["Cl", "4i", 0.3596, 0, 0.6559]], "relaxed_in": "r²SCAN+U+rVV10 (U = 3 eV on W)", "starting_structure": "a calculated one, made by putting other elements into a structure from the Materials Project or the Crystallography Open Database and relaxing it with the learned potential PET-OMat"}, "values": {"band_gap_eV": 0.73, "gap_type": "indirect, but nearly direct", "least_direct_gap_eV": 0.75, "band_gap_with_spin_orbit_eV": null, "sizes_of_the_largest_moments_within_atomic_spheres_μB": {"W": 0.4}}, "ground_state": {"method": "r²SCAN+U+rVV10", "program": "dft", "energy_above_hull_meV_per_atom": 0, "band_gap_eV": 0.76, "band_gap_with_spin_orbit_eV": 0.77, "magnetic_order": "antiferromagnetic"}, "notes_on_the_results": {"notes": ["HSE06 with spin–orbit coupling isn't set up here for magnets. The change that the coupling makes in r²SCAN+U+rVV10 would leave a gap of 0.73 eV, but what it does to this partly filled shell there needn't hold in HSE06.", "The remaining notes are on the crystal's structure and ground state.", "The gap in r²SCAN+U+rVV10 may be too narrow, but a U on Mo or W can also open a gap in a crystal that is really a metal."]}, "run_times": {"this_property": ["HSE06 single point with band energies (14 atoms, 36 k-points, bands at 2 k-points, spin-polarised): 45 s on 16 vCPUs (AMD EPYC).", "PBEsol+U single point, 2 runs (14 atoms, 12 k-points, spin-polarised): 13 to 23 s each on 4 vCPUs.", "PBEsol+U search for the lowest filling of the orbitals (14 atoms, 12 k-points, spin-polarised, light settings): 42 s on 4 vCPUs (AMD EPYC).", "HSE06 single point with band energies (14 atoms, 36 k-points, bands at 2 k-points, spin-polarised): 2.3 min on 16 vCPUs (AMD EPYC).", "Together these used 54 vCPU-minutes."]}}